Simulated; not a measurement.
{"formula": "Mg2In", "space_group": "P-62m", "property": "electric field gradients and quadrupole couplings", "method": {"name": "r²SCAN", "program": "dft", "known_error": "In our tests on 74 crystals, 83 quadrupole couplings of various elements lay typically 10% from the measured ones, and within 25% four times in five, though small ones can be far off."}, "notes": ["The gradients are for atoms at rest. Vzz is the tensor's principal value of largest size. A coupling is the size of eQVzz/h, for the isotope's tabulated quadrupole moment Q (Stone, IAEA, INDC(NDS)-0833, 2021). A site's number counts its element's sites in the structure's order.", "Spin–orbit coupling is left out, which can move the gradients at and beside In. In our tests it moved some heavy elements' by next to nothing, and Bi's in Bi₂Se₃ by over half."], "caution": "Some of these results are doubtful; see the notes after them.", "values": {"sites": {"Mg1": {"Vzz_1e21_V_per_m2": 0.06, "asymmetry": 0.12, "isotope": "25Mg", "quadrupole_coupling_size_MHz": 0.289, "highest_NQR_line_MHz": 0.086}, "Mg2": {"Vzz_1e21_V_per_m2": 0.5, "asymmetry": 0.31, "isotope": "25Mg", "quadrupole_coupling_size_MHz": 2.42, "highest_NQR_line_MHz": 0.713}, "In1": {"Vzz_1e21_V_per_m2": 11.3, "asymmetry": 0.0, "Vzz_axis": "along c", "isotope": "115In", "quadrupole_coupling_size_MHz": 211, "highest_NQR_line_MHz": 35.1}, "In2": {"Vzz_1e21_V_per_m2": 13.6, "asymmetry": 0.0, "Vzz_axis": "along c", "isotope": "115In", "quadrupole_coupling_size_MHz": 254, "highest_NQR_line_MHz": 42.3}}}, "structure": {"cell": {"a": 8.309, "c": 3.406}, "sites": [["Mg", "3f", 0.3693, 0, 0], ["Mg", "3g", 0.7076, 0, 0.5], ["In", "1a", 0, 0, 0], ["In", "2d", "1/3", "2/3", 0.5]], "relaxed_in": "r²SCAN", "starting_structure": "a calculated one from the Materials Project"}, "ground_state": {"method": "r²SCAN", "program": "dft", "energy_above_hull_meV_per_atom": 0, "magnetic_order": "none"}, "notes_on_the_results": {"notes": ["By Löwdin's projections, In1's p orbital along the axis of Vzz holds 0.91 electrons, and the two across it 1.36 each on average; In2's p orbital along the axis of Vzz holds 0.87 electrons, and the two across it 1.31 each on average. These counts move charge from anions to cations, so they compare only between sites with like neighbours, and to about 0.03 electron. They can explain a change of tens of percent in a gradient, but no smaller one.", "At Mg1 and Mg2, a coarser mesh of k-points may change the gradient by up to a quarter, or by 0.04 × 10²¹ V/m² where it is small."]}, "run_times": {"this_property": ["r²SCAN single point with electric field gradients (9 atoms, 2,400 k-points): 21 s on 16 vCPUs (AMD EPYC).", "r²SCAN single point with electric field gradients (9 atoms, 1,216 k-points): 44 s on 4 vCPUs (AMD EPYC).", "r²SCAN single point (9 atoms, 540 k-points): 27 s on 4 vCPUs (Intel Xeon).", "Together these used 10 vCPU-minutes."]}}